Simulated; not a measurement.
{"material": "Pnma SrHfO₃(010) on Fm-3m TiN(100)", "what": "A dielectric film's permittivity, and the inverse capacitance of its ideal interface, calculated in r²SCAN+rVV10", "check_against_measurements": "The interface capacitance from this method failed its check against measurements, so it is only an ideal, abrupt interface's and shouldn't be taken for a real device's. On six measured capacitors it did worse than guessing, being about 60 m²/F too low for two of amorphous Al₂O₃, for which sapphire stood in, and from 7 too low to 9 too high for the others. The permittivities were far better than guessing, but also missed the bars that were set beforehand: the static one through a few crystals with soft modes, and the electronic one narrowly.", "cell": {"method": "Both lattices are from r²SCAN+rVV10 in VASP, and the electrode is strained to fit the film. This is the pair's smallest fit, whose faces needn't be those that would grow. The learned potential PET-MAD, with D3's dispersion, relaxed 32 placings and chose the endings and how the two lie. r²SCAN+rVV10 in our DFT code then relaxed the stack to 0.01 eV/Å, within any symmetry that it nearly had, and with the electrode's last 3 Å held where that potential left it. The DFT runs have no spin. It wasn't searched for unstable modes, and nothing tests whether the two would react.", "film": {"bulk_lattice_lengths_A": [5.779, 8.146, 5.761], "atoms": 70, "thickness_between_outer_atoms_A": 26.6, "plane_at_the_interface_before_relaxing": "2 Hf and 2 O"}, "electrode": {"bulk_lattice_lengths_A": [4.233, 4.233, 4.233], "atoms": 40, "thickness_between_outer_atoms_A": 8.7, "plane_at_the_interface_before_relaxing": "4 Ti and 4 N", "strain_in_the_plane": "−3.5% and −3.8%"}, "shortest_distance_across": "2.14 Å, from the electrode's Ti to the film's O"}, "with_frozen_ions": {"method": "r²SCAN+rVV10, with electrons and then holes drawn in by a charged sheet over the film. The ions are frozen.", "program": "our DFT code", "no_value": "The gate changed the filling of the film's own levels by more than our limit, which is 2% of the added carriers, with both electrons and holes. That says nothing of a real stack's leakage, since this functional's gaps are too narrow and the levels may belong to the film's cut faces."}, "bulk_crystal": {"method": "The dielectric response of the film's bulk crystal in r²SCAN+rVV10, along the film's normal, at 0 K and in a fixed cell", "program": "our DFT code", "known_error": "Against measurements, the electronic value was 5% too high on average (41 crystals). The static one was a median of 5% off (43), but up to 60% too high where a mode is soft, and over three times too high in rutile.", "pressure_at_this_lattice_GPa": -0.3, "static_permittivity": 29.0, "electronic_permittivity": 4.09}, "structure": {"about": "As relaxed above. The first 70 atoms are the film's.", "cell_in_the_plane_A": [[5.761, 0.0], [0.0, 5.779]], "symbols": "Sr Sr O O O O Hf Hf O O Sr Sr O O O O Hf Hf O O Sr Sr O O O O Hf Hf O O Sr Sr O O O O Hf Hf O O Sr Sr O O O O Hf Hf O O Sr Sr O O O O Hf Hf O O Sr Sr O O O O Hf Hf O O Ti N Ti N Ti N Ti N Ti N Ti N Ti N Ti N Ti N Ti N Ti N Ti N Ti N Ti N Ti N Ti N Ti N Ti N Ti N Ti N", "positions_A": "2.99 0.22 43.24; 5.65 3.11 43.24; 3.23 2.75 43.38; 5.41 5.63 43.38; 1.16 1.73 41.60; 1.72 4.62 41.60; 0.01 0.02 41.38; 2.87 2.91 41.38; 4.58 4.08 41.10; 4.06 1.19 41.10; 2.90 5.62 39.29; 5.74 2.74 39.29; 2.50 2.98 39.31; 0.38 0.09 39.31; 4.12 1.25 37.55; 4.52 4.14 37.55; 2.88 2.89 37.27; 0.00 0.00 37.27; 1.63 4.53 36.98; 1.25 1.64 36.98; 2.85 0.15 35.24; 0.03 3.04 35.24; 3.28 2.80 35.23; 5.36 5.69 35.23; 1.25 1.64 33.49; 1.63 4.53 33.49; 0.00 0.00 33.20; 2.88 2.89 33.20; 4.51 4.15 32.89; 4.13 1.26 32.89; 2.91 5.63 31.17; 5.73 2.74 31.17; 2.48 2.98 31.16; 0.41 0.09 31.16; 4.13 1.25 29.43; 4.51 4.14 29.43; 2.88 2.89 29.13; 0.00 0.00 29.13; 1.63 4.52 28.82; 1.25 1.63 28.82; 2.85 0.15 27.10; 0.03 3.04 27.10; 3.29 2.80 27.09; 5.35 5.69 27.09; 1.25 1.63 25.36; 1.63 4.52 25.36; 0.00 0.00 25.06; 2.88 2.89 25.06; 4.51 4.14 24.75; 4.13 1.25 24.75; 2.92 5.62 23.02; 5.73 2.73 23.02; 2.48 2.98 23.02; 0.40 0.09 23.02; 4.11 1.23 21.24; 4.54 4.12 21.24; 2.86 2.87 21.00; 0.02 5.76 21.00; 1.68 4.57 20.70; 1.20 1.68 20.70; 2.89 0.07 18.87; 5.75 2.96 18.87; 3.20 2.84 18.95; 5.44 5.73 18.95; 1.44 1.46 17.03; 1.44 4.35 17.03; 5.75 0.02 16.94; 2.89 2.91 16.94; 4.32 4.35 16.79; 4.32 1.46 16.79; 4.32 4.35 6.23; 0.00 2.90 6.00; 0.00 2.90 8.26; 4.32 4.35 8.25; 4.32 4.35 10.37; 0.00 2.90 10.39; 5.76 2.90 12.52; 4.32 4.35 12.52; 4.32 4.35 14.65; 0.00 2.90 14.63; 1.44 4.35 6.23; 2.88 2.90 6.00; 2.88 2.90 8.26; 1.44 4.35 8.25; 1.44 4.35 10.37; 2.88 2.90 10.41; 2.88 2.90 12.60; 1.44 4.35 12.52; 1.44 4.35 14.61; 2.88 2.90 14.74; 4.32 1.46 6.23; 0.00 0.01 6.00; 0.00 0.01 8.26; 4.32 1.46 8.25; 4.32 1.46 10.37; 0.00 0.01 10.41; 5.76 0.01 12.60; 4.32 1.46 12.52; 4.32 1.46 14.65; 0.01 0.01 14.74; 1.44 1.46 6.23; 2.88 0.01 6.00; 2.88 0.01 8.26; 1.44 1.46 8.25; 1.44 1.46 10.37; 2.88 0.01 10.39; 2.88 0.01 12.52; 1.44 1.46 12.52; 1.44 1.46 14.61; 2.88 0.01 14.63"}, "run_times": ["structure search with the learned potential PET-MAD and D3 (110 atoms): 145 s on 16 vCPUs (Intel Xeon).", "r²SCAN+rVV10 relaxation of the stack in our DFT code (110 atoms): 513 s on 16 vCPUs (AMD EPYC).", "r²SCAN+rVV10 gating of the stack in our DFT code, with no result, 2 runs: 629 to 686 s each on 16 vCPUs (AMD EPYC).", "r²SCAN+rVV10 dielectric response of the bulk crystal in our DFT code (20 atoms): 150 s on 16 vCPUs (AMD EPYC)."]}